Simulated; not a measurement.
{"formula": "SrCu2Zn4", "space_group": "I4/mmm", "property": "electric field gradients and quadrupole couplings", "method": {"name": "r²SCAN", "program": "dft", "known_error": "In our tests on 74 crystals, 83 quadrupole couplings of various elements lay typically 10% from the measured ones, and within 25% four times in five, though small ones can be far off."}, "notes": ["The gradients are for atoms at rest. Vzz is the tensor's principal value of largest size. A coupling is the size of eQVzz/h, for the isotope's tabulated quadrupole moment Q (Stone, IAEA, INDC(NDS)-0833, 2021)."], "caution": "Some of these results are doubtful; see the notes after them.", "values": {"sites": {"Sr": {"Vzz_1e21_V_per_m2": -1.93, "asymmetry": 0.0, "isotope": "87Sr", "quadrupole_coupling_size_MHz": 14.3, "highest_NQR_line_MHz": 2.38}, "Cu": {"Vzz_1e21_V_per_m2": -1.66, "asymmetry": 0.0, "Vzz_axis": "along c (towards a neighbouring Cu)", "isotope": "63Cu", "quadrupole_coupling_size_MHz": 8.84, "highest_NQR_line_MHz": 4.42}, "Zn": {"Vzz_1e21_V_per_m2": 2.58, "asymmetry": 0.73, "isotope": "67Zn", "quadrupole_coupling_size_MHz": 7.6, "highest_NQR_line_MHz": 2.1}}}, "structure": {"cell": {"a": 6.651, "c": 5.111}, "sites": [["Sr", "2a", 0, 0, 0], ["Cu", "4d", 0, 0.5, 0.25], ["Zn", "8h", 0.3094, 0.3094, 0]], "relaxed_in": "r²SCAN", "starting_structure": "a calculated one from the Alexandria database"}, "ground_state": {"method": "r²SCAN", "program": "dft", "energy_above_hull_meV_per_atom": 104, "magnetic_order": "none"}, "notes_on_the_results": {"notes": ["By Löwdin's projections, Cu's d orbitals hold 9.80 electrons, and dxy + dx²−y² − (dxz + dyz)/2 − dz² is 0.00, with z along the axis of Vzz. These counts move charge from anions to cations, so they compare only between sites with like neighbours, and to about 0.03 electron. A positive imbalance makes Vzz more positive, but uneven p orbitals, which aren't counted, often outweigh it.", "At Sr and Zn, a coarser mesh of k-points may change the gradient by up to a quarter, or by 0.04 × 10²¹ V/m² where it is small."]}, "run_times": {"this_property": ["r²SCAN single point with electric field gradients (7 atoms, 16×16×16 k-mesh): 10 s on 16 vCPUs (AMD EPYC).", "r²SCAN single point with electric field gradients (7 atoms, 13×13×13 k-mesh): 53 s on 4 vCPUs (Intel Xeon).", "r²SCAN single point (7 atoms, 768 k-points): 36 s on 4 vCPUs (Intel Xeon).", "Together these used 8.6 vCPU-minutes."]}}